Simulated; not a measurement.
{"formula": "C15H8OCl4", "space_group": "P1", "property": "electric field gradients and quadrupole couplings", "method": {"name": "r²SCAN+rVV10", "program": "dft", "known_error": "In our tests on 74 crystals, 83 quadrupole couplings of various elements lay typically 10% from the measured ones, and within 25% four times in five, though small ones can be far off."}, "notes": ["The gradients are for atoms at rest. Vzz is the tensor's principal value of largest size. A coupling is the size of eQVzz/h, for the isotope's tabulated quadrupole moment Q (Stone, IAEA, INDC(NDS)-0833, 2021). A site's number counts its element's sites in the structure's order.", "Our tests had no ²H. Where water or a CH₃, NH₃ or NH₄ group turns, a measured coupling is an average, and can be far smaller.", "The remaining notes are on the crystal's structure and ground state.", "In a crystal of molecules, the gap in r²SCAN+rVV10 was typically 35 to 45% narrower than by G₀W₀ in our tests."], "caution": "Some of these results are doubtful; see the notes after them.", "values": {"sites": {"C1": {"Vzz_1e21_V_per_m2": 4.15, "asymmetry": 0.27}, "C2": {"Vzz_1e21_V_per_m2": -2.98, "asymmetry": 0.73}, "C3": {"Vzz_1e21_V_per_m2": 2.08, "asymmetry": 0.42}, "C4": {"Vzz_1e21_V_per_m2": 4.2, "asymmetry": 0.25}, "C5": {"Vzz_1e21_V_per_m2": 2.6, "asymmetry": 0.75}, "C6": {"Vzz_1e21_V_per_m2": 2.83, "asymmetry": 0.95}, "C7": {"Vzz_1e21_V_per_m2": 2.77, "asymmetry": 0.3}, "C8": {"Vzz_1e21_V_per_m2": -3.77, "asymmetry": 0.53}, "C9": {"Vzz_1e21_V_per_m2": 3.13, "asymmetry": 0.08}, "C10": {"Vzz_1e21_V_per_m2": 2.56, "asymmetry": 0.28}, "C11": {"Vzz_1e21_V_per_m2": 2.44, "asymmetry": 0.32}, "C12": {"Vzz_1e21_V_per_m2": 3.14, "asymmetry": 0.12}, "C13": {"Vzz_1e21_V_per_m2": 2.55, "asymmetry": 0.38}, "C14": {"Vzz_1e21_V_per_m2": 3.05, "asymmetry": 0.15}, "C15": {"Vzz_1e21_V_per_m2": 1.99, "asymmetry": 0.58}, "H1": {"Vzz_1e21_V_per_m2": 2.79, "asymmetry": 0.04, "isotope": "2H", "quadrupole_coupling_size_MHz": 0.193, "highest_NQR_line_MHz": 0.146}, "H2": {"Vzz_1e21_V_per_m2": 2.85, "asymmetry": 0.06, "isotope": "2H", "quadrupole_coupling_size_MHz": 0.197, "highest_NQR_line_MHz": 0.151}, "H3": {"Vzz_1e21_V_per_m2": 2.91, "asymmetry": 0.06, "isotope": "2H", "quadrupole_coupling_size_MHz": 0.201, "highest_NQR_line_MHz": 0.154}, "H4": {"Vzz_1e21_V_per_m2": 2.87, "asymmetry": 0.07, "isotope": "2H", "quadrupole_coupling_size_MHz": 0.198, "highest_NQR_line_MHz": 0.152}, "H5": {"Vzz_1e21_V_per_m2": 2.85, "asymmetry": 0.08, "isotope": "2H", "quadrupole_coupling_size_MHz": 0.197, "highest_NQR_line_MHz": 0.151}, "H6": {"Vzz_1e21_V_per_m2": 2.89, "asymmetry": 0.09, "isotope": "2H", "quadrupole_coupling_size_MHz": 0.2, "highest_NQR_line_MHz": 0.154}, "H7": {"Vzz_1e21_V_per_m2": 2.89, "asymmetry": 0.07, "isotope": "2H", "quadrupole_coupling_size_MHz": 0.2, "highest_NQR_line_MHz": 0.153}, "H8": {"Vzz_1e21_V_per_m2": 2.85, "asymmetry": 0.08, "isotope": "2H", "quadrupole_coupling_size_MHz": 0.197, "highest_NQR_line_MHz": 0.151}, "O": {"Vzz_1e21_V_per_m2": -17.1, "asymmetry": 0.17, "isotope": "17O", "quadrupole_coupling_size_MHz": 10.6, "highest_NQR_line_MHz": 3.16}, "Cl1": {"Vzz_1e21_V_per_m2": 37.3, "asymmetry": 0.17, "Vzz_axis": "towards a neighbouring C", "isotope": "35Cl", "quadrupole_coupling_size_MHz": 73.8, "highest_NQR_line_MHz": 37.0}, "Cl2": {"Vzz_1e21_V_per_m2": 36.1, "asymmetry": 0.16, "Vzz_axis": "towards a neighbouring C", "isotope": "35Cl", "quadrupole_coupling_size_MHz": 71.2, "highest_NQR_line_MHz": 35.8}, "Cl3": {"Vzz_1e21_V_per_m2": 34.1, "asymmetry": 0.13, "Vzz_axis": "towards a neighbouring C", "isotope": "35Cl", "quadrupole_coupling_size_MHz": 67.4, "highest_NQR_line_MHz": 33.8}, "Cl4": {"Vzz_1e21_V_per_m2": 36.5, "asymmetry": 0.17, "Vzz_axis": "towards a neighbouring C", "isotope": "35Cl", "quadrupole_coupling_size_MHz": 72.1, "highest_NQR_line_MHz": 36.2}}}, "structure": {"cell": {"a": 3.724, "b": 6.7, "c": 13.606, "alpha": 98.74, "beta": 97.06, "gamma": 92.32}, "sites": [["C", "1a", 0, 0, 0], ["C", "1a", 0.0126, 0.8698, 0.4639], ["C", "1a", 0.0906, 0.864, 0.2619], ["C", "1a", 0.1249, 0.8446, 0.1519], ["C", "1a", 0.1561, 0.0432, 0.4336], ["C", "1a", 0.1936, 0.0377, 0.332], ["C", "1a", 0.6126, 0.4728, 0.9249], ["C", "1a", 0.6407, 0.4365, 0.8228], ["C", "1a", 0.7251, 0.3296, 0.9831], ["C", "1a", 0.7833, 0.2618, 0.7784], ["C", "1a", 0.8694, 0.1507, 0.9411], ["C", "1a", 0.8978, 0.1207, 0.838], ["C", "1a", 0.9134, 0.6951, 0.3951], ["C", "1a", 0.9544, 0.6934, 0.2955], ["C", "1a", 0.9788, 0.0018, 0.0984], ["H", "1a", 0.1306, 0.8749, 0.9608], ["H", "1a", 0.4992, 0.6085, 0.9588], ["H", "1a", 0.7002, 0.3598, 0.0624], ["H", "1a", 0.8066, 0.2385, 0.6991], ["H", "1a", 0.8042, 0.5631, 0.4209], ["H", "1a", 0.8461, 0.1205, 0.1409], ["H", "1a", 0.8774, 0.559, 0.2407], ["H", "1a", 1.0153, 0.9848, 0.8052], ["O", "1a", 0.2604, 0.6939, 0.1123], ["Cl", "1a", 0.2841, 0.2574, 0.5193], ["Cl", "1a", 0.3841, 0.2496, 0.2952], ["Cl", "1a", 0.4874, 0.6121, 0.7485], ["Cl", "1a", 0.9527, 0.8667, 0.587]], "relaxed_in": "r²SCAN+rVV10", "starting_structure": "a measured one from the Crystallography Open Database"}, "ground_state": {"method": "r²SCAN+rVV10", "program": "dft", "energy_above_hull_meV_per_atom": 252, "magnetic_order": "none"}, "notes_on_the_results": {"notes": ["By Löwdin's projections, Cl1's p orbital along the axis of Vzz holds 1.24 electrons, and the two across it 1.93 each on average; Cl2's p orbital along the axis of Vzz holds 1.26 electrons, and the two across it 1.93 each on average; Cl4's p orbital along the axis of Vzz holds 1.25 electrons, and the two across it 1.93 each on average. These counts move charge from anions to cations, so they compare only between sites with like neighbours, and to about 0.03 electron. In our tests such counts followed large changes of a gradient, but not always those of about 10%.", "Where the asymmetry is near 1, Vzz's sign and axis say little.", "The remaining notes are on the crystal's structure and ground state.", "Its volume ends 7% smaller than in the measured structure from which it began. The calculation leaves out thermal and zero-point expansion."]}, "run_times": {"this_property": ["r²SCAN+rVV10 single point with electric field gradients (28 atoms, 140 k-points): 20 s on 16 vCPUs (AMD EPYC).", "r²SCAN+rVV10 single point (28 atoms, 140 k-points): 25 s on 16 vCPUs (AMD EPYC).", "Together these used 12 vCPU-minutes."]}}